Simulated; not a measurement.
{"formula": "ZnGaAlTe4", "space_group": "I-4", "property": "Raman spectrum", "method": {"name": "harmonic modes at Γ, from force constants by displacements in r²SCAN+rVV10, and Born charges and Raman tensors by perturbation theory in r²SCAN, with Placzek's formula for a powder's areas at 532 nm and 300 K, off resonance", "program": "The DFT code, with our own scripts for the modes, their symmetries and their areas", "known_error": "In our tests on 40 insulators, half of 110 measured Raman lines were met within 1.4%, and nine in ten within 7%; the line of largest area was the one that is measured strongest in 8 of 10 crystals (whose spectra we took from memory), and no efficiency was set against a measured one."}, "notes": ["Strongest means of largest area. Widths aren't calculated, and a narrow line may stand taller.", "Only a few kinds of bond are examined in naming a mode's motion, so it may also stretch others.", "Stability away from Γ wasn't calculated.", "The values leave out spin–orbit coupling.", "The remaining notes are on the crystal's structure and ground state.", "The gap in r²SCAN+rVV10 is typically 20 to 30% too narrow, by our tests.", "With spin–orbit coupling a gap in r²SCAN+rVV10 is usually too narrow, so it needn't be nearer the real one than the gap without."], "caution": "Some of these results are doubtful; see the notes after them.", "structure": {"cell": {"a": 5.985, "c": 11.837}, "sites": [["Zn", "2a", 0, 0, 0], ["Ga", "2c", 0, 0.5, 0.25], ["Al", "2b", 0, 0, 0.5], ["Te", "8g", 0.2341, 0.263, 0.6328]], "relaxed_in": "r²SCAN+rVV10", "starting_structure": "a calculated one from the Open Quantum Materials Database"}, "values": {"lines_allowed_by_symmetry": 13, "strongest_line_cm-1": 105, "strongest_line_percent_of_area": 62, "strongest_line_efficiency_1e-9_per_cm_per_sr": 7600, "total_efficiency_1e-9_per_cm_per_sr": 12000, "lines": [{"frequency_cm-1": 62, "symmetry": "E", "area_percent_of_strongest": 8, "kinetic_energy_and_motion": "Te 71%, Zn 19%"}, {"frequency_cm-1": 82, "symmetry": "B", "area_percent_of_strongest": 3, "kinetic_energy_and_motion": "Te 61%, Zn 29%"}, {"frequency_cm-1": 83, "symmetry": "E", "area_percent_of_strongest": 16, "kinetic_energy_and_motion": "Te 79%"}, {"frequency_cm-1": 96, "symmetry": "B", "area_percent_of_strongest": 14, "kinetic_energy_and_motion": "Te 76%, Ga 23%"}, {"frequency_cm-1": 105, "symmetry": "A", "area_percent_of_strongest": 100, "kinetic_energy_and_motion": "Te 100%"}, {"frequency_cm-1": 134, "symmetry": "A", "area_percent_of_strongest": 9, "kinetic_energy_and_motion": "Te 100%"}, {"frequency_cm-1": 146, "symmetry": "A", "area_percent_of_strongest": 4, "kinetic_energy_and_motion": "Te 100%"}, {"frequency_cm-1": 167, "symmetry": "E", "area_percent_of_strongest": 3, "kinetic_energy_and_motion": "Zn 66%, Te 34%"}, {"frequency_cm-1": 182, "symmetry": "B", "area_percent_of_strongest": 2, "kinetic_energy_and_motion": "Te 45%, Zn 41%"}, {"frequency_cm-1": 188, "symmetry": "B", "area_percent_of_strongest": 3, "kinetic_energy_and_motion": "Ga 51%, Te 31%, Zn 18%; stretches Ga–Te"}, {"frequency_cm-1": 206, "symmetry": "E", "area_percent_of_strongest": "<1", "kinetic_energy_and_motion": "Ga 70%, Te 29%; stretches Ga–Te"}, {"frequency_cm-1": 300, "symmetry": "E", "area_percent_of_strongest": "<1", "kinetic_energy_and_motion": "Al 88%; stretches Al–Te"}, {"frequency_cm-1": 324, "symmetry": "B", "area_percent_of_strongest": "<1", "kinetic_energy_and_motion": "Al 87%; stretches Al–Te"}], "optical_modes_by_where_symmetry_allows_them": {"Raman": "3A", "Raman and infrared": "5B + 5E"}, "mean_electronic_permittivity": 8.15}, "ground_state": {"method": "r²SCAN+rVV10", "program": "dft", "energy_above_hull_meV_per_atom": 1, "magnetic_order": "none"}, "notes_on_the_results": {"notes": ["In the vibration at 105 cm⁻¹, with the largest move of an atom taken as 0.1 Å, the first-order changes of length include +0.02 Å for Al–Te (2.63 Å long), +0.05 Å for Ga–Te (2.63 Å long) and +0.04 Å for Zn–Te (2.65 Å long).", "With a least direct gap of only 2.06 eV in r²SCAN+rVV10, the Raman strengths are rough, and in our test a gap of 1.2 eV gave ZnO the wrong strongest line. They grow fast as a gap narrows, so any error in the gap shows in them, and a laser of 2.33 eV that is near the real gap, or above it, gives other strengths, by resonance.", "Polar modes are given at their transverse frequencies, with only the Raman area that is scattered within about 15 cm⁻¹ of those. Their longitudinal and oblique waves scatter at other frequencies, up to 334 cm⁻¹, and are left out of the lines, the total and the shares."]}, "run_times": {"this_property": ["r²SCAN+rVV10 finite-difference Γ-point phonons with their ground state (7 atoms, 75 k-points): 46 s on 16 vCPUs (Intel Xeon).", "r²SCAN DFPT permittivity and Born charges with their ground state (7 atoms, 75 k-points, 7×7×7 k-mesh for the density and further k-points of its own for the field's response): 31 s on 16 vCPUs (AMD EPYC).", "r²SCAN DFPT Raman tensors and χ⁽²⁾ with their ground state (7 atoms, 4×4×4 k-mesh, 6×6×6 k-mesh for the density and further k-points of its own for the field's response): 1.7 min on 16 vCPUs (AMD EPYC).", "Together these used 48 vCPU-minutes."]}}